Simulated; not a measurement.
{"formula": "HfPt5Zn4", "space_group": "P4/mmm", "property": "optical response and colour of a metal", "method": {"name": "r²SCAN", "program": "dft", "known_error": "In our tests on 21 metals, its reflectance near 633 nm missed the measured one by 4 percentage points in the median, but by 19 to 28 in copper, TiN and AuAl₂, and in an earlier test by 38 in VN."}, "notes": ["The spectrum is that of independent particles, without local fields or spin–orbit coupling. The free electrons' damping isn't calculated, but taken as 0.1 eV. The transitions between bands are smeared by 0.1 eV, and their lifetimes, which would smooth peaks and dips, are left out.", "A reflectance is a flat surface's at normal incidence, and the colour is that of its mirror reflection in daylight. They and ε are means over polarisations. The film is free-standing and has that mean ε, and the sunlight is AM1.5G. The sphere is far smaller than the wavelength, and a value for a range is a mean over photon energy.", "The lowest plasmon is taken as the first energy at which ε₁ rises through zero with an ε₂ under 2, or under 5 if that zero is sharp. The strongest peak of energy loss can lie far higher. Over 8 eV ε₁ often grazes zero, so the plasmon can be many eV wide, and another zero could have counted. Its energy hasn't been tested against measurement."], "values": {"unscreened_plasma_energy_of_free_electrons_eV": 5.83, "least_unscreened_plasma_energy_over_polarisations_eV": 5.01, "polarisation_of_plasmon_and_onset": "across c", "lowest_plasmon_eV": 19.05, "interband_onset_eV": null, "reflectance_percent": {"450 nm": 47, "550 nm": 55, "633 nm": 65, "650 nm": 66}, "permittivity_at_633_nm": {"ε1": -11, "ε2": 14}, "interband_ε2": {"0.5 eV": 74, "0.75 eV": 30, "1 eV": 19, "1.25 eV": 19, "1.5 eV": 23, "2 eV": 13, "3 eV": 8.8, "5 eV": 8.6}, "plasmonic_quality_−ε1/ε2_at_633_nm": 0.79, "colour_CIELAB": {"L*": 80, "a*": 4, "b*": 10, "C*": 11}, "sunlight_absorbed_by_an_opaque_piece_percent": 34, "daylight_through_a_10_nm_film_percent": 35, "width_of_hyperbolic_range_eV": 0.0, "absorption_of_a_small_sphere_in_water_um2_per_um3": {"400 to 700 nm": 23, "700 to 1350 nm": 4.7}, "mean_interband_ε2_from_800_to_2500_nm": 28}, "structure": {"cell": {"a": 3.085, "c": 15.67}, "sites": [["Hf", "1a", 0, 0, 0], ["Pt", "1d", 0.5, 0.5, 0.5], ["Pt", "2h", 0.5, 0.5, 0.1164], ["Pt", "2h", 0.5, 0.5, 0.3108], ["Zn", "2g", 0, 0, 0.2156], ["Zn", "2g", 0, 0, 0.4053]], "relaxed_in": "r²SCAN", "starting_structure": "a calculated one from the Alexandria database"}, "ground_state": {"method": "r²SCAN", "program": "dft", "energy_above_hull_meV_per_atom": 77, "magnetic_order": "none"}, "notes_on_the_results": {"notes": ["The free electrons' plasma energy is 5.83 eV (6.2 across c and 5.0 along c). The plasmon is given for light polarised across c, where the crystal conducts best. That polarisation's ε₁ first rises through zero at 2.97 eV, but with an ε₂ of 9.1 that is too damped to count as a plasmon. The lowest zero that is sharp, or has little loss, is the plasmon at 19.05 eV.", "Up to 8 eV, the mean ε₂ of the transitions between bands has a local peak of 24 at 1.6 eV. For light polarised across c, the ε₂ of the transitions between bands is already over 1 at 0.3 eV, the lowest energy that is looked at, so no onset is given. A clear window, in which it stays under 1 just above the plasmon, is looked for only where the plasmon lies under 5 eV.", "At 633 nm, by axis, ε is −7.1 + 12i across c and −19 + 18i along c. Depending on the polarisation, it reflects 60% across c and 75% along c, a contrast of 15 points.", "The absorption of a small sphere of it in water has no strong, clear peak between 0.5 and 5 eV. The sphere's plasmon needs ε₁ near −3.5 and a small ε₂.", "From 7.06 eV to 7.77 eV, ε₁ is negative for one polarisation and positive for another, and that is the widest of several such stretches. But to count as hyperbolic it has to be larger in size than ε₂ in both, and no such range is 0.05 eV wide. Within that stretch it comes nearest at 7.20 eV, where ε is 0.44 + 5.2i across c and −0.59 + 6.2i along c."]}, "run_times": {"this_property": ["r²SCAN single point with independent-particle optics (10 atoms, 392 k-points, 163 bands, k·p interpolation between the k-points): 3.1 min on 4 vCPUs (Intel Xeon)."]}}